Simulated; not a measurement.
{"formula": "SrO", "space_group": "Fm-3m", "property": "point defect", "of": {"defect": "Na on Sr's site"}, "method": {"name": "r²SCAN supercell at one k-point, searched from several starting structures in PBEsol, corrected for its size, and set against HSE06's band edges", "program": "VASP 6.6.1, with our DFT code for the band edges and the permittivity, and pydefect 0.10.1 for the correction", "known_error": "Twenty-four acceptors' levels were 0.26 eV from measured ones on average, and mostly too deep, and localised holes were up to 0.8 eV too deep; formation energies were 0.5 eV off for Schottky and Frenkel pairs, nearly all in halides, and a like calculation of neutral oxygen vacancies was 0.8 eV off."}, "notes": ["Charges from +1 to −1 were calculated, in a supercell of 54 atoms whose images lie 10.9 Å apart. There, at one mean-value k-point, away from Γ, VASP relaxed eight defect structures with PBEsol, and then, with r²SCAN, the best at each charge that the defect held. A relaxation stops, often at its first step in the second functional, once it is predicted to gain under 4 meV more in the first or 8 meV in the second, and that gain is counted. One that runs out of steps may have up to 50 meV left. The size correction (after Kumagai and Oba) uses a static permittivity of 17.0.", "The remaining notes are on the crystal's structure and ground state.", "The gap in r²SCAN is typically 20 to 30% too narrow, by our tests."], "caution": "Some of these results are doubtful; see the notes after them.", "structure": {"cell": {"a": 5.16}, "sites": [["Sr", "4a", 0, 0, 0], ["O", "4b", 0.5, 0.5, 0.5]], "relaxed_in": "r²SCAN", "starting_structure": "a measured one from the Crystallography Open Database"}, "values": {"host_band_gap_eV": 4.8, "stable_charges": [0, -1], "further_charges_may_be_stable": true, "transition_levels": [{"charges": "0/-1", "above_valence_band_eV": 0.82, "below_conduction_band_eV": 3.97, "kind": "hole localised at the defect"}], "formation_energy_with_fermi_level_at_valence_band_top_eV": {"+1": 1.59, "0": 0.98, "-1": 1.81}, "formation_energy_with_fermi_level_in_mid_gap_eV": -0.59, "growth_for_these_energies": {"favours_the_defect": "most", "chemical_potentials_from_elements_at_0_K_eV": {"Na": -1.48, "Sr": -4.85}, "in_equilibrium_with": ["O₂ gas at 1000 K and 1 bar", "solid Na₂O from the Materials Project"]}, "unpaired_electrons": {"0": 1, "-1": 0}, "capture_of_a_carrier": {"charge_before": 0, "captures": "electron", "zero_phonon_line_eV": 3.97, "relaxation_energy_eV": 0.82, "mean_phonon_energy_meV": 38, "huang_rhys_factor": 21.5, "classical_barrier_to_nonradiative_capture_eV": 3.01, "emission_peak_if_radiative_eV": 3.15, "emission_width_at_300_K_eV": 0.53}}, "ground_state": {"method": "r²SCAN", "program": "our DFT code", "energy_above_hull_meV_per_atom": 0, "magnetic_order": "none"}, "notes_on_the_results": {"notes": ["Aligned by the mean electrostatic potential, HSE06's valence-band top lies 0.74 eV below r²SCAN's, and its conduction-band bottom 0.31 eV above r²SCAN's, whose gap is 3.75 eV with the supercell's settings. Unless it is said below, a deep level stays put while those edges move, so its depth changes by that edge's shift.", "At the level (0/−1) the hole is localised on a single O (one with 1 Na and 5 Sr neighbours). Its energy is taken from the orbital that it empties, in the distorted cell with that orbital filled, since r²SCAN would spread it out, and moves with the valence-band top from r²SCAN to HSE06. It isn't known whether the defect can turn positive, since no starting structure put a second hole into the first one's distortion.", "At a charge of −1, it has 6 O at 2.65 to 2.68 Å, where Sr had 6 O at 2.58 Å. At a charge of 0 the defect has the localised hole. 76% of its orbital is on one O. The O's 5 bonds to Sr, of 2.50 to 2.55 Å, lengthen by between 0.04 and 0.09 Å, and its bond to Na, of 2.65 Å, lengthens by 0.20 Å.", "At a charge of +1 it or the atoms near it can rearrange, but the best such structure that was found misses being stable by 0.61 eV where it comes nearest: it has 6 O at 2.23 to 2.76 Å, where Sr had 6 O at 2.58 Å, and lies 0.4 Å off the site, and 2 O atoms have moved 1.0 to 1.1 Å towards the defect's site.", "At a charge of 0 the defect can capture an electron from the conduction-band bottom, which frees 3.97 eV. The atoms then move, by 2.1 amu^½ Å in mass-weighted distance, and give 0.82 eV to phonons, so the emission peaks at 3.15 eV. Of that relaxation, 0.42 eV is the correction for the cell's size, mostly for the ions' polarisation beyond it. The motion and its forces are only those within the cell. By the forces that set off that motion, the phonons' mean energy is 38 meV, and so the Huang–Rhys factor is 22. That makes the band 0.42 eV wide at half its height in the cold, and 0.53 eV at 300 K. The two states' parabolas cross 3.0 eV up, which is the classical barrier to capture without light. Any error in HSE06's gap passes into these energies. Stiff modes rule the phonons' mean energy, so the Huang–Rhys factor is a lower bound. In our tests in GaN, this method's emission peaks were 0.15 to 0.9 eV too low.", "By this method a hole also traps itself in the perfect crystal, by 0.36 eV, so no more than the rest of its depth binds it to the defect.", "O₂ is taken as no richer than at 1000 K and 1 bar, and all else is at 0 K. With the Fermi level less than 2.99 eV below the conduction-band bottom its energy is below zero, so it would form until it had pushed the Fermi level back.", "Only the nearest neighbours are listed, so longer bonds may be left out. HSE06 often makes so wide a gap too narrow, by a few tenths of an eV or, in the widest, by over 2 eV, so levels may lie further from one edge or both than is given, and one just inside the true gap may be missed. The edges' error also passes into the formation energies of charged states, and of those with a shallow or localised carrier.", "The remaining notes are on the crystal's structure and ground state.", "Learned potentials relaxed some other structures of this formula and put them higher, and DFT didn't calculate them, so one may still be lower."]}, "run_times": {"this_property": ["Our DFT code, r²SCAN single point (2 atoms, 7×7×7 k-mesh): 2 s on 4 vCPUs (AMD EPYC).", "Our DFT code, HSE06 single point with band energies (2 atoms, 5×5×5 k-mesh, bands at 2 k-points): 4 s on 16 vCPUs (AMD EPYC).", "Our DFT code, r²SCAN single point with band energies (2 atoms, 8×8×8 k-mesh, bands at 4 k-points): 2 s on 4 vCPUs (AMD EPYC).", "Our DFT code, r²SCAN DFPT Γ-point phonons, permittivity and Born charges with their ground state (2 atoms, 7×7×7 k-mesh, 7×7×7 k-mesh for the density and further k-points of its own for the field's response): 7 s on 4 vCPUs (AMD EPYC).", "pydefect, finite-size charge corrections, 10 runs: 2 to 4 s each on 4 vCPUs, summing to 26 s.", "Its runs, timed or not, include those on the perfect crystal, and any on an element, but not those behind its hull of competing phases."]}}